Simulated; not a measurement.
{"formula": "CaGa2O4", "space_group": "Pna2_1", "property": "relaxed structure and ground state", "method": {"name": "BLYP", "program": "dft", "in_general": "The crystal is relaxed with density functional theory in a plane-wave PAW code, using BLYP, a GGA functional, with spin. DFT starts from a learned potential's guess (PET-MAD or PET-OMat) where that lies near the starting structure, and from the starting structure too where the guess goes far. A few collinear magnetic orders are tried wherever a moment survives, and the relaxation keeps the starting symmetry unless such an order lowers it. All this is at 0 K, for perfectly ordered crystals, without zero-point energy, spin–orbit coupling, a Hubbard U or long-range dispersion forces."}, "values": {"volume_Å3_per_atom": 14.0, "density_g_per_cm3": 4.13, "formation_energy_eV_per_atom": -2.3, "band_gap_eV": 2.94, "least_direct_gap_eV": 2.94, "magnetic_order": "none"}, "structure": {"cell": {"a": 10.521, "b": 7.952, "c": 9.371}, "sites": [["Ca", "4a", 0.1108, 0.0121, 0], ["Ca", "4a", 0.1839, 0.501, 0.0459], ["Ga", "4a", 0.0969, 0.6817, 0.6678], ["Ga", "4a", 0.1116, 0.2852, 0.6672], ["Ga", "4a", 0.1338, 0.6931, 0.3408], ["Ga", "4a", 0.1493, 0.2436, 0.3409], ["O", "4a", 0.0282, 0.4783, 0.6058], ["O", "4a", 0.0363, 0.2342, 0.8437], ["O", "4a", 0.0437, 0.1776, 0.1909], ["O", "4a", 0.0867, 0.1394, 0.5093], ["O", "4a", 0.1871, 0.6481, 0.8354], ["O", "4a", 0.2004, 0.4713, 0.319], ["O", "4a", 0.2074, 0.7486, 0.5188], ["O", "4a", 0.2085, 0.7891, 0.1733]], "relaxed_in": "BLYP", "starting_structure": "a measured one from the Crystallography Open Database", "before_relaxation": {"space_group": "Pna2_1", "cell": {"a": 10.189, "b": 7.725, "c": 9.032}, "sites": [["Ca", "4a", 0.114, 0.0009, 0], ["Ca", "4a", 0.1777, 0.4919, 0.0477], ["Ga", "4a", 0.094, 0.6867, 0.671], ["Ga", "4a", 0.1174, 0.2848, 0.6718], ["Ga", "4a", 0.1286, 0.6914, 0.3439], ["Ga", "4a", 0.1521, 0.2415, 0.3446], ["O", "4a", 0.031, 0.482, 0.6108], ["O", "4a", 0.045, 0.238, 0.8538], ["O", "4a", 0.048, 0.169, 0.1938], ["O", "4a", 0.094, 0.131, 0.5188], ["O", "4a", 0.179, 0.668, 0.8458], ["O", "4a", 0.196, 0.473, 0.3218], ["O", "4a", 0.202, 0.76, 0.5228], ["O", "4a", 0.203, 0.791, 0.1788]]}}, "measured": ["Measured at an unlisted temperature: a = 10.189 Å, b = 7.725 Å and c = 9.032 Å (Zeitschrift für anorganische und allgemeine Chemie, 1973; COD 2002270). The relaxed volume is 10.3% larger. In the measured cell, the relaxed fractional coordinates put every atom within 0.19 Å of its measured place."], "notes_on_the_results": {"notes": ["Relaxed CaGa₂O₄: space group Pna2_1, 56 atoms in the primitive cell, 14.00 Å³ per atom, 4.13 g/cm³", "Neighbours: Ca1 has 6 O at 2.33 to 2.69 Å. Ca2 has 8 O (6 at 2.29 to 2.67 and 2 at 3.24 to 3.26 Å) and 3 Ga (1 at 3.20, 1 at 3.24 and 1 at 3.32 Å). Ga1, Ga2 and Ga4 have 4 O at 1.85 to 1.90 Å [GaO₄, with angles of 97 to 127°]. Ga3 has 4 O (1 at 1.88, 1 at 1.89 and 2 at 1.91 Å) [GaO₄ tetrahedron, angles 97 to 129°]. O1, O3 and O5 have 2 Ga at 1.85 to 1.88 Å (113 to 116° apart) and 1 Ca at 2.29 to 2.33 Å. O2 has 2 Ga at 1.88 Å (109° apart) and 2 Ca at 2.42 and 3.24 Å. O4 and O8 have 2 Ga at 1.89 to 1.91 Å (109 to 115° apart) and 2 Ca at 2.40 to 2.67 Å. O6 has 2 Ga at 1.90 and 1.91 Å (140° apart) and 2 Ca at 2.58 and 2.63 Å. O7 has 2 Ga at 1.89 Å (109° apart) and 2 Ca at 2.32 and 2.69 Å. The shortest Ga–Ga distance is 3.06 Å and Ca–Ca 3.99 Å.", "Formation energy: −2.300 eV per atom, from fcc Ca (space group Fm-3m), α-Ga (space group Cmce) and O₂ molecules.", "Magnetism: no moments survive from a start with parallel spins.", "Band gap (BLYP): 2.94 eV, direct, at Γ."]}, "run_times": {"this_calculation": ["The learned potential PET-MAD, first guess at the structure, which DFT may not use (56 atoms): 25 s on 4 vCPUs (AMD EPYC).", "BLYP single point, 2 runs (56 atoms): 27 s (3×3×3 k-mesh, spin-polarised) and 61 s (54 k-points) on 16 vCPUs.", "BLYP relaxation (56 atoms, 3×3×3 k-mesh, 6 steps): 28 s on 16 vCPUs (AMD EPYC).", "BLYP single point with band energies, 2 runs (56 atoms, 3×3×3 k-mesh): 15 s (bands at 4 k-points) and 3.6 min (bands at 47 k-points) on 16 vCPUs (AMD EPYC).", "Together these used 94 vCPU-minutes."]}}